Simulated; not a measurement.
{"formula": "SrCa3O4", "space_group": "Pm-3m", "property": "point defect", "of": {"defect": "Li on Sr's site"}, "method": {"name": "r²SCAN supercell at one k-point, searched from several starting structures in PBEsol, corrected for its size, and set against HSE06's band edges", "program": "VASP 6.6.1, with our DFT code for the band edges and the permittivity, and pydefect 0.10.1 for the correction", "known_error": "Twenty-four acceptors' levels were 0.26 eV from measured ones on average, and mostly too deep, and localised holes were up to 0.8 eV too deep; formation energies were 0.5 eV off for Schottky and Frenkel pairs, nearly all in halides, and a like calculation of neutral oxygen vacancies was 0.8 eV off."}, "notes": ["Charges from +1 to −1 were calculated, in a supercell of 64 atoms whose images lie 9.8 Å apart. There, at one mean-value k-point, away from Γ, VASP relaxed ten defect structures with PBEsol, and then, with r²SCAN, the best at each charge that the defect held. A relaxation stops, often at its first step in the second functional, once it is predicted to gain under 4 meV more in the first or 8 meV in the second, and that gain is counted. One that runs out of steps may have up to 50 meV left. The size correction (after Kumagai and Oba) uses a static permittivity of 18.2.", "The remaining notes are on the crystal's structure and ground state.", "The gap in r²SCAN is typically 20 to 30% too narrow, by our tests."], "caution": "Some of these results are doubtful; see the notes after them.", "values": {"host_band_gap_eV": 5.03, "stable_charges": [0, -1], "further_charges_may_be_stable": true, "transition_levels": [{"charges": "0/-1", "above_valence_band_eV": 0.91, "below_conduction_band_eV": 4.11, "kind": "hole localised at the defect"}], "formation_energy_with_fermi_level_at_valence_band_top_eV": {"+1": 2.06, "0": 1.35, "-1": 2.26}, "formation_energy_with_fermi_level_in_mid_gap_eV": -0.25, "growth_for_these_energies": {"favours_the_defect": "most", "chemical_potentials_from_elements_at_0_K_eV": {"Li": -2.42, "Sr": -4.85}, "in_equilibrium_with": ["the phases into which the crystal would decompose, in its place", "O₂ gas at 1000 K and 1 bar", "solid SrO from the Materials Project", "solid Li₂O from the Materials Project"]}, "unpaired_electrons": {"0": 1, "-1": 0}, "capture_of_a_carrier": {"charge_before": 0, "captures": "electron", "zero_phonon_line_eV": 4.11, "relaxation_energy_eV": 0.97, "mean_phonon_energy_meV": 48, "huang_rhys_factor": 20.1, "classical_barrier_to_nonradiative_capture_eV": 2.54, "emission_peak_if_radiative_eV": 3.14, "emission_width_at_300_K_eV": 0.6}}, "structure": {"cell": {"a": 4.901}, "sites": [["Sr", "1a", 0, 0, 0], ["Ca", "3c", 0, 0.5, 0.5], ["O", "1b", 0.5, 0.5, 0.5], ["O", "3d", 0.5, 0, 0]], "relaxed_in": "r²SCAN", "starting_structure": "a calculated one from the Materials Project"}, "ground_state": {"method": "r²SCAN", "program": "our DFT code", "energy_above_hull_meV_per_atom": 45, "magnetic_order": "none"}, "notes_on_the_results": {"notes": ["Aligned by the mean electrostatic potential, HSE06's valence-band top lies 0.77 eV below r²SCAN's, and its conduction-band bottom 0.37 eV above r²SCAN's, whose gap is 3.88 eV with the supercell's settings. Unless it is said below, a deep level stays put while those edges move, so its depth changes by that edge's shift.", "At the level (0/−1) the hole is localised on a single O (one with 4 Ca, 1 Li and 1 Sr neighbours). Its energy is taken from the orbital that it empties, in the distorted cell with that orbital filled, since r²SCAN would spread it out, and moves with the valence-band top from r²SCAN to HSE06. It isn't known whether the defect can turn positive, since no starting structure put a second hole into the first one's distortion.", "At a charge of −1, it has 6 O at 2.38 to 2.45 Å, where Sr had 6 O at 2.45 Å. At a charge of 0 the defect has the localised hole. 76% of its orbital is on one O. The O's bond to Li, of 2.38 Å, lengthens by 0.39 Å, its 4 bonds to Ca, of 2.39 Å, lengthen by 0.10 Å, and its bond to Sr, of 2.49 Å, hardly changes.", "At a charge of +1 it or the atoms near it can rearrange, but the best such structure that was found misses being stable by 0.72 eV where it comes nearest: it has 6 O at 2.03 to 2.47 Å, where Sr had 6 O at 2.45 Å, and lies 0.3 Å off the site, and 2 O atoms have moved 1.0 Å towards the defect's site, and two O have formed a bond of 1.55 Å.", "These energies put the crystal 45 meV per atom above its competing phases of other formulas, so it is taken as level with them, which narrows the chemical potentials' range or fixes them.", "At a charge of 0 the defect can capture an electron from the conduction-band bottom, which frees 4.11 eV. The atoms then move, by 1.9 amu^½ Å in mass-weighted distance, and give 0.97 eV to phonons, so the emission peaks at 3.14 eV. Of that relaxation, 0.44 eV is the correction for the cell's size, mostly for the ions' polarisation beyond it. The motion and its forces are only those within the cell. By the forces that set off that motion, the phonons' mean energy is 48 meV, and so the Huang–Rhys factor is 20. That makes the band 0.51 eV wide at half its height in the cold, and 0.60 eV at 300 K. The two states' parabolas cross 2.5 eV up, which is the classical barrier to capture without light. Any error in HSE06's gap passes into these energies. Stiff modes rule the phonons' mean energy, so the Huang–Rhys factor is a lower bound. In our tests in GaN, this method's emission peaks were 0.15 to 0.9 eV too low.", "By this method a hole also traps itself in the perfect crystal, by 0.41 eV, so no more than the rest of its depth binds it to the defect.", "O₂ is taken as no richer than at 1000 K and 1 bar, and all else is at 0 K. With the Fermi level less than 2.77 eV below the conduction-band bottom its energy is below zero, so it would form until it had pushed the Fermi level back.", "Only the nearest neighbours are listed, so longer bonds may be left out. HSE06 often makes so wide a gap too narrow, by a few tenths of an eV or, in the widest, by over 2 eV, so levels may lie further from one edge or both than is given, and one just inside the true gap may be missed. The edges' error also passes into the formation energies of charged states, and of those with a shallow or localised carrier."]}, "run_times": {"this_property": ["Our DFT code, r²SCAN single point (8 atoms, 5×5×5 k-mesh): 4 s on 4 vCPUs (Intel Xeon 6975P-C).", "Our DFT code, HSE06 single point (8 atoms, 54 k-points): 6 s on 16 vCPUs (Intel Xeon).", "Our DFT code, r²SCAN single point with band energies (8 atoms, 256 k-points, bands at 4 k-points): 6 s on 4 vCPUs (Intel Xeon 6975P-C).", "Our DFT code, r²SCAN DFPT Γ-point phonons, permittivity and Born charges with their ground state (8 atoms, 5×5×5 k-mesh, further k-points of its own for the field's response): 37 s on 4 vCPUs (Intel Xeon Platinum 8375C).", "pydefect, finite-size charge corrections, 12 runs: 2 to 3 s each on 4 vCPUs, summing to 33 s.", "Its runs, timed or not, include those on the perfect crystal, and any on an element, but not those behind its hull of competing phases."]}}